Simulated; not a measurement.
{"formula": "Sr2Cu3Ga2", "space_group": "C2/m", "property": "relaxed structure and formation energy", "method": {"name": "r²SCAN", "program": "dft", "known_error": "On alloys and other crystals with few anions or none in our tests, it missed measured formation enthalpies by 0.05 eV per atom and volumes by 1.5% on average. Its competing phases and elements may have used any of our builds. Put on one zero, their energies agreed within 0.13 meV per atom in nine of ten, but about one magnetic run in fifty ended in another state."}, "notes": ["A learned potential took the relaxation's first steps, and DFT finished it. No distortion of lower symmetry was looked for, except any that an order of spins or orbitals brings, so the crystal may be unstable against one.", "The hull is built from a list of measured and predicted phases of these elements, in the same method. Most of those were relaxed by a learned potential and then loosely by DFT, which in a few left the potential's cell as it was.", "In our tests the cohesive energies of 22 transition metals missed by 0.4 eV per atom on average, and a compound carries its elements' errors in proportion.", "The states at the Fermi level are averaged over about 0.1 eV.", "A label such as Cu1 counts that element's sites, in the structure's order.", "The formation energy is relative to fcc Sr (ferromagnetic in r²SCAN, unlike the real metal; the moments lower that metal by about 8 meV per Sr atom), fcc Cu and α-Ga.", "Our list of phases has no other structure of this formula, so none was compared."], "values": {"formation_energy_eV_per_atom": -0.216, "energy_above_hull_meV_per_atom": 94, "cohesive_energy_eV_per_atom": 3.21, "band_gap_eV": 0.0, "states_at_fermi_level_per_eV_per_atom": 0.5, "unenhanced_sommerfeld_coefficient_mJ_per_K2_per_mol_of_atoms": 1.17, "density_g_per_cm3": 5.71, "volume_Å3_per_atom": 21.01, "magnetic_order": "none", "dimensions_of_bonding": 3, "is_polar": false, "nearest_neighbours_Å": {"Cu–Ga": 2.45, "Sr–Cu": 3.18}, "neighbours": {"Sr": "8 Cu at 3.18 to 3.70 Å, 4 Ga (1 at 3.21, 1 at 3.25 and 2 at 3.27 Å) and 5 Sr (1 at 3.39, 2 at 3.82 and 2 at 4.08 Å) [1 more Ga at 3.99 Å]", "Cu1": "4 Ga at 2.57 Å, 2 Cu at 2.63 Å and 6 Sr (4 at 3.49 and 2 at 3.70 Å)", "Cu2": "3 Ga (2 at 2.45 and 1 at 2.53 Å), 3 Cu (1 at 2.63 and 2 at 2.69 Å) and 5 Sr (1 at 3.18, 2 at 3.37 and 2 at 3.59 Å)", "Ga": "5 Cu (2 at 2.45, 1 at 2.53 and 2 at 2.57 Å), 1 Ga at 3.12 Å and 4 Sr (1 at 3.21, 1 at 3.25 and 2 at 3.27 Å)"}, "lowest_mixture_of_other_formulas": [{"formula": "SrCu2Ga", "space_group": "R-3m", "share_of_atoms": 0.857, "formation_energy_eV_per_atom": -0.279, "structure_is_from": "the Materials Project"}, {"formula": "Sr8Ga7", "space_group": "P2_13", "share_of_atoms": 0.119, "formation_energy_eV_per_atom": -0.481, "structure_is_from": "the Materials Project"}, {"formula": "SrGa2", "space_group": "P6/mmm", "share_of_atoms": 0.024, "formation_energy_eV_per_atom": -0.602, "structure_is_from": "the Materials Project"}], "energy_above_that_mixture_meV_per_atom": 94}, "structure": {"cell": {"a": 11.492, "b": 4.08, "c": 7.242, "beta": 119.98}, "sites": [["Sr", "4i", 0.3703, 0, 0.2451], ["Cu", "2a", 0, 0, 0], ["Cu", "4i", 0.163, 0, 0.4146], ["Ga", "4i", 0.3617, 0, 0.789]], "relaxed_in": "r²SCAN", "before_relaxation": {"source": "a calculated one from the Alexandria database", "space_group": "C2/m", "cell": {"a": 11.552, "b": 4.093, "c": 7.343, "beta": 119.58}, "sites": [["Sr", "4i", 0.3706, 0, 0.2441], ["Cu", "2a", 0, 0, 0], ["Cu", "4i", 0.1599, 0, 0.4169], ["Ga", "4i", 0.3606, 0, 0.7907]]}}, "notes_on_the_results": {"notes": ["No lower state came from starting with parallel or opposed spins."]}, "run_times": {"relaxation_and_ground_state": ["The learned potential PET-MAD, first guess at the structure, which DFT may not use (7 atoms): 17 s on 4 vCPUs (AMD EPYC).", "r²SCAN single point, 8 runs (7 atoms): from 9 s (225 k-points, light settings) to 22 s (225 k-points, spin-polarised, light settings) on 4 vCPUs, summing to 2.1 min.", "r²SCAN single point, 5 runs: from 9 s (7 atoms, 672 k-points) to 19 s (14 atoms, 120 k-points, spin-polarised, light settings) on 16 vCPUs (AMD EPYC), summing to 79 s.", "r²SCAN relaxation (7 atoms, 288 k-points, 6 steps): 10 s on 16 vCPUs (AMD EPYC).", "r²SCAN single point with band energies (7 atoms, 320 k-points, bands at 418 k-points): 13 s on 16 vCPUs (AMD EPYC).", "Together these used 37 vCPU-minutes."]}}